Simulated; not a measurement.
{"formula": "HgGaSCl", "space_group": "P3m1", "property": "band gap", "method": {"name": "HSE06, without phonons or spin–orbit coupling, but for the values that name the coupling", "program": "dft", "known_error": "In our tests on 150 semiconductors to which it gave 1 to 4 eV, HSE06 missed the measured gap by 0.3 eV on average, and was up to about 1 eV too narrow in ionic ones."}, "notes": ["The change that spin–orbit coupling makes to the gap is from HSE06 made self-consistent with it."], "caution": "The crystal's structure or ground state is in some doubt; see the notes after the results.", "values": {"band_gap_eV": 1.36, "gap_type": "indirect", "valence_top_at": "H", "conduction_bottom_at": "A", "least_direct_gap_eV": 2.24, "least_direct_gap_at": "M", "band_gap_with_spin_orbit_eV": 1.36, "least_direct_gap_with_spin_orbit_eV": 2.21}, "structure": {"cell": {"a": 3.598, "c": 9.105}, "sites": [["Hg", "1a", 0, 0, 0], ["Ga", "1b", "1/3", "2/3", 0.4478], ["S", "1c", "2/3", "1/3", 0.3368], ["Cl", "1b", "1/3", "2/3", 0.681]], "relaxed_in": "r²SCAN+rVV10", "starting_structure": "a calculated one from the Alexandria database"}, "ground_state": {"method": "r²SCAN+rVV10", "program": "dft", "energy_above_hull_meV_per_atom": 57, "band_gap_eV": 1.18, "band_gap_with_spin_orbit_eV": 1.18, "magnetic_order": "none"}, "notes_on_the_results": {"notes": ["The remaining notes are on the crystal's structure and ground state.", "The crystal's relaxation moved far from the starting structure.", "The crystal's relaxation began in space group Cm with 4 atoms in the primitive cell, and ended within 0.03 Å of the higher symmetry of space group P3m1."]}, "run_times": {"this_property": ["HSE06 single point with band energies, 2 runs (4 atoms): 13 s (50 k-points, bands at 2 k-points) and 23 s (144 k-points, bands at 4 k-points) on 16 vCPUs (Intel Xeon).", "HSE06+SOC single point with band energies (4 atoms, 50 k-points, bands at 2 k-points): 76 s on 16 vCPUs (Intel Xeon).", "Together these used 30 vCPU-minutes."]}}